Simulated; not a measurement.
{"formula": "AcZn2PN4", "space_group": "I-42m", "property": "orbital make-up of the electronic states", "method": {"name": "r²SCAN, with Löwdin's projections of the states", "program": "our DFT code", "known_error": "In our tests on 61 crystals, our DFT code and VASP agreed within 0.05 eV on a centre and 1 point on a share nine times in ten, but another choice of orbitals often changes a share by 10 to 60% of itself, and typically moves a centre by 0.1 eV, or by 0.3 for an early metal's d and 0.7 for a metal's p."}, "notes": ["Our DFT code projects the states on free atoms' orbitals, made orthogonal by Löwdin's method, and our own script averages over energy, so counts and shares are approximate.", "A shell's centre is the mean energy of the middle 80% of its filled states, over all its element's atoms, and its marks are the means around their 10% and 90% points. Its count includes its share of the bonds, so a formally empty shell has one too.", "What a shell has below the lowest energy that is counted, as in the 2s bands of N, O and F, is left out, so its count can be short.", "In our tests against measurement (in arXiv:1505.05245 and arXiv:2007.11150), r²SCAN put the d states of Zn and Cd 1.6 to 3.2 eV too high.", "Energies are from the valence-band top, and states are counted down to −12 eV, or −17 for Zn 3d. A shell may have gaps between its marks, so its centre is a mean and needn't be a level. Weight in a distant band can pull a mark far out, and the centre too.", "The shares of the highest filled and the lowest empty state are means over any states that are degenerate with them. Those within 0.3 eV can differ, since a flatter band nearby can outweigh that state.", "The d shell of Ac is wide enough to take in part of the neighbours' states, so its weight in the filled states can be too high.", "The f shell of Ac is empty in the free atom, so its count is mixed in from other states, and its weight in the filled states depends much on the projection.", "r²SCAN puts the empty f levels of Ac too low, so their share of the lowest empty states can be too high.", "The values leave out spin–orbit coupling.", "The remaining notes are on the crystal's structure and ground state.", "The gap in r²SCAN is typically 20 to 30% too narrow, by our tests."], "caution": "Some of these results are doubtful; see the notes after them.", "structure": {"cell": {"a": 5.306, "c": 7.093}, "sites": [["Zn", "4d", 0, 0.5, 0.25], ["Ac", "2a", 0, 0, 0], ["P", "2b", 0, 0, 0.5], ["N", "8i", 0.1811, 0.1811, 0.3646]], "relaxed_in": "r²SCAN", "starting_structure": "a calculated one from the Alexandria database"}, "values": {"filled_shells": {"Zn 3d": {"electrons_per_atom": 9.9, "centre_eV": -6.54, "lower_mark_eV": -7.1, "upper_mark_eV": -5.2}, "Ac 6d": {"electrons_per_atom": 1.6, "centre_eV": -3.75, "lower_mark_eV": -7.1, "upper_mark_eV": -1.2}, "Ac 5f": {"electrons_per_atom": 0.5, "centre_eV": -3.24, "lower_mark_eV": -6.7, "upper_mark_eV": -0.7}, "P 3p": {"electrons_per_atom": 1.2, "centre_eV": -5.35, "lower_mark_eV": -7.2, "upper_mark_eV": -3.1}, "N 2p": {"electrons_per_atom": 4.3, "centre_eV": -3.12, "lower_mark_eV": -6.9, "upper_mark_eV": -0.7}}, "shares_within_0.3_eV_of_the_valence_band_top_percent": {"N 2p": 85, "Zn 3d": 4, "Ac 5f": 3, "Ac 6d": 2, "the rest": 5}, "shares_within_0.3_eV_of_the_conduction_band_bottom_percent": {"N 2p": 8, "Ac 5f": 5, "Ac 6d": 4, "Zn 3d": 1, "the rest": 82}, "shares_of_the_highest_filled_state_percent": {"N 2p": 87, "Ac 5f": 4, "Zn 3d": 3, "P 3p": 1, "the rest": 5}, "shares_of_the_lowest_empty_state_percent": {"Ac 5f": 5, "Ac 6d": 4, "N 2p": 3, "Zn 3d": 1, "the rest": 87}}, "ground_state": {"method": "r²SCAN", "program": "our DFT code", "energy_above_hull_meV_per_atom": 0, "magnetic_order": "none"}, "notes_on_the_results": {"notes": ["The rest of the states lies in shells that aren't named, such as most elements' outer s, or in no orbital, as between the atoms. At the conduction-band bottom it is so large that the named shells are a poor description. Most metals' empty p shells aren't projected on, so their neighbours' counts and shares take in part of that weight."]}, "run_times": {"this_property": ["Our DFT code, r²SCAN single point with density of states (8 atoms, 7×7×7 k-mesh, 15×15×15 k-mesh for the density of states): 29 s on 16 vCPUs (Intel Xeon)."]}}